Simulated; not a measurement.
{"formula": "NiRh2Cu", "space_group": "I-4m2", "property": "plasma frequency and Fermi velocity", "method": {"name": "r²SCAN", "program": "The DFT code and BoltzTraP2 26.3.1", "known_error": "In our tests on 28 metals, its plasma frequencies missed the measured ones by 13% in the median and were mostly too high, most of all in the magnets Fe and FeSn, at 1.7 and 2.6 times the measured."}, "notes": ["The sums over the Fermi surface are at 300 K, without spin–orbit coupling, averaged over magnetic domains. The plasma frequency is Drude's, unscreened. All electrons are taken to have one mean free path λ, which isn't calculated. Correlations that make electrons heavier are left out.", "These are the figures of the magnetic order that is given, and can change much with that order."], "caution": "Some of these results are doubtful; see the notes after them.", "structure": {"cell": {"a": 3.654, "c": 7.453}, "sites": [["Ni", "2a", 0, 0, 0], ["Rh", "2b", 0, 0, 0.5], ["Rh", "2c", 0, 0.5, 0.25], ["Cu", "2d", 0, 0.5, 0.75]], "relaxed_in": "r²SCAN", "starting_structure": "a calculated one from the Alexandria database"}, "values": {"plasma_frequency_eV": 3.54, "rms_fermi_velocity_1e5_m_per_s": 2.2, "resistivity_times_mean_free_path_1e-16_ohm_m2": 9.96, "lowest_plasma_frequency_eV": 2.73, "highest_plasma_frequency_eV": 3.89, "resistivity_times_mean_free_path_along_best_axis_1e-16_ohm_m2": 8.89, "resistivity_times_mean_free_path_along_worst_axis_1e-16_ohm_m2": 13.1}, "ground_state": {"method": "r²SCAN", "program": "dft", "energy_above_hull_meV_per_atom": 52, "magnetic_order": "antiferromagnetic", "kind_of_order_is_decided_in_this_method": false}, "notes_on_the_results": {"notes": ["The plasma frequency is 3.89 eV in the ab plane and 2.73 along c, with a root mean square of 3.54. On their own k-mesh, these sums have 1.24 states per eV and atom at the Fermi level.", "The resistivity times λ is 8.89 × 10⁻¹⁶ Ω m² in the ab plane and 13.1 along c, with a harmonic mean of 9.96.", "A check of the slopes at some points suggests that the interpolation makes the plasma frequency about 4% too low.", "The remaining notes are on the crystal's structure and ground state.", "The magnetic order is undecided, since the lowest states are too close to rank with confidence. Only some starts reach its moments, and DFT often gives such a metal moments that the real one lacks, so this one's may not be real."]}, "run_times": {"this_property": ["r²SCAN single point with band energies, 45 runs (8 atoms, 2,400 k-points, spin-polarised): from 61 s (bands at 493 k-points) to 1.9 min (bands at 510 k-points) on 16 vCPUs (AMD EPYC), summing to 60 min.", "BoltzTraP2, band interpolation and Boltzmann transport, 3 runs (8 atoms, 18 bands): from 6 s (222 irreducible k-points) to 20 s (1,662 irreducible k-points) on 4 vCPUs (AMD EPYC), summing to 34 s.", "BoltzTraP2, band interpolation and Boltzmann transport, 2 runs (8 atoms, 18 bands): 61 s (4,437 irreducible k-points) and 8.6 min (12,751 irreducible k-points) on 32 vCPUs.", "Together these used 21 vCPU-hours."]}}